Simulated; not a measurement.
{"formula": "C3H7N3O3S", "space_group": "P2_1/c", "property": "band gap", "method": {"name": "HSE06, without phonons or spin–orbit coupling, but for the values that name the coupling", "program": "dft", "known_error": "In our tests on crystals of molecules or rare-gas atoms, HSE06's gap was 2 to 4.6 eV narrower than our G₀W₀'s and 3.8 narrower than one measured band gap, though 0.3 above one edge of absorption."}, "notes": ["HSE06's band edges were sought on its k-mesh, at points where the ground state's bands lie at or near their edges, and where its own levels pointed to a narrower gap. So a place that symmetry doesn't fix is usually taken from those bands, and is only rough.", "Coordinates of k are in the reciprocal axes of the conventional cell."], "structure": {"cell": {"a": 5.431, "b": 7.116, "c": 16.61, "beta": 94.6}, "sites": [["C", "4e", 0.0195, 0.2423, 0.4677], ["C", "4e", 0.0544, 0.1804, 0.3417], ["C", "4e", 0.3667, 0.6083, 0.37], ["H", "4e", 0.0614, 0.2445, 0.5322], ["H", "4e", 0.1209, 0.133, 0.2856], ["H", "4e", 0.1808, 0.6582, 0.3777], ["H", "4e", 0.2637, 0.6654, 0.6966], ["H", "4e", 0.3198, 0.0707, 0.4292], ["H", "4e", 0.366, 0.5165, 0.3174], ["H", "4e", 0.448, 0.5372, 0.4237], ["O", "4e", 0.2031, 0.2355, 0.1649], ["O", "4e", 0.4261, 0.5963, 0.7818], ["O", "4e", 0.4387, 0.0778, 0.5758], ["N", "4e", 0.1409, 0.7135, 0.65], ["N", "4e", 0.1672, 0.6727, 0.5714], ["N", "4e", 0.1603, 0.1507, 0.4159], ["S", "4e", 0.4474, 0.1955, 0.6488]], "relaxed_in": "r²SCAN+rVV10", "starting_structure": "a measured one from the Crystallography Open Database"}, "values": {"band_gap_eV": 6.41, "gap_type": "direct", "valence_top_at": "near k = (0, 0.42, 0)", "conduction_bottom_at": "near k = (0, 0.42, 0)", "least_direct_gap_eV": 6.41, "band_gap_with_spin_orbit_eV": 6.41}, "ground_state": {"method": "r²SCAN+rVV10", "program": "dft", "energy_above_hull_meV_per_atom": 194, "band_gap_eV": 5.05, "magnetic_order": "none"}, "notes_on_the_results": {"notes": ["The valence bands are as high at Γ, to within 0.01 eV.", "Spin–orbit coupling doesn't change the gap in r²SCAN on this structure, and so is taken not to change HSE06's.", "The remaining notes are on the crystal's structure and ground state.", "Its volume ends 6% smaller than in the measured structure from which it began. The calculation leaves out thermal and zero-point expansion.", "Another structure of this formula, a measured one (COD 7207139) in space group P2_1/c too, made of separate C₃H₃O₃N₂S and NH₄ groups, lies 26 meV per atom below the crystal."]}, "run_times": {"this_property": ["HSE06 single point with band energies (68 atoms, 12 k-points, bands at 8 k-points): 43 s on 16 vCPUs (AMD EPYC).", "r²SCAN single point, 2 runs (68 atoms): 7 s (18 k-points) and 17 s (72 k-points) on 16 vCPUs (AMD EPYC).", "r²SCAN single point with band energies, 3 runs (68 atoms, 18 k-points): from 9 s (bands at 8 k-points) to 20 s (bands at 37 k-points) on 16 vCPUs (AMD EPYC), summing to 49 s.", "r²SCAN+SOC single point with band energies (68 atoms, 18 k-points, with a search for the band edges over many further k-points): 25 s on 16 vCPUs (AMD EPYC).", "Together these used 38 vCPU-minutes.", "Of these, the runs added for a study of the band edges with spin–orbit coupling (methods run: r²SCAN, r²SCAN+SOC) used 26 vCPU-minutes.", "A calculation may also rest on runs that weren't added for it."]}}